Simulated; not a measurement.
{"formula": "C7H7CaNO6", "space_group": "C2/c", "property": "band gap under pressure", "method": {"name": "r²SCAN+rVV10, from cells of slightly less and more volume with the shape and atoms relaxed, at 0 K", "program": "dft", "known_error": "In our tests of r²SCAN on nine mostly stiff crystals without moments, the gap's dE/d ln V was on average 1.0 eV from the measured one and its dE/dP 7 meV per GPa, though a soft crystal's error per GPa can be many times that."}, "notes": ["Its molecules, chains or layers are only weakly bound to one another, so the modulus, and any slope per GPa, is rough.", "The remaining notes are on the crystal's structure and ground state.", "The gap in r²SCAN+rVV10 is typically 20 to 30% too narrow, by our tests."], "values": {"gap_slope_with_pressure_meV_per_GPa": -108, "gap_slope_with_log_volume_eV": 1.69, "least_direct_gap_slope_with_log_volume_eV": 1.33, "hydrostatic_bulk_modulus_GPa": 15.6}, "structure": {"cell": {"a": 10.224, "b": 12.604, "c": 7.235, "beta": 107.01}, "sites": [["Ca", "4e", 0, 0.1556, 0.25], ["C", "4e", 0, 0.5749, 0.25], ["C", "8f", 0.1075, 0.4084, 0.2322], ["C", "8f", 0.1146, 0.4813, 0.7382], ["C", "8f", 0.2446, 0.4286, 0.7324], ["O", "8f", 0.0657, 0.1745, 0.5824], ["O", "8f", 0.1553, 0.0128, 0.2698], ["O", "8f", 0.248, 0.1713, 0.2683], ["N", "4e", 0, 0.3537, 0.25], ["H", "4e", 0, 0.661, 0.25], ["H", "8f", 0.0951, 0.1115, 0.6629], ["H", "8f", 0.1281, 0.2321, 0.6432], ["H", "8f", 0.1913, 0.3622, 0.2118]], "relaxed_in": "r²SCAN+rVV10", "starting_structure": "a measured one from the Crystallography Open Database"}, "ground_state": {"method": "r²SCAN+rVV10", "program": "dft", "energy_above_hull_meV_per_atom": 149, "band_gap_eV": 3.88, "magnetic_order": "none"}, "notes_on_the_results": {"notes": ["With 2% less and more volume (steps of 0.02 in ln V), and the shape and atoms relaxed, the pressure changes by +0.33 and −0.30 GPa, which is a bulk modulus of 15.6 GPa. Each 1% of volume changes a by 0.06%, b by 0.05% and c by 0.94%, and the angles too.", "The r²SCAN+rVV10 gap changes by −35 meV when squeezed and by +33 meV when stretched, so dE/d ln V is 1.69 eV and dE/dP is −108.4 meV per GPa.", "The least direct gap changes by −27 meV when squeezed and by +26 meV when stretched, so its dE/d ln V is 1.33 eV and its dE/dP is −85.3 meV per GPa.", "The remaining notes are on the crystal's structure and ground state.", "Its volume ends 5% smaller than in the measured structure from which it began. The calculation leaves out thermal and zero-point expansion.", "The crystal's relaxation began in space group Cc with 44 atoms in the primitive cell, and ended within 0.03 Å of the higher symmetry of space group C2/c."]}, "run_times": {"this_property": ["r²SCAN+rVV10 relaxation in a fixed cell, 7 runs (44 atoms, 96 k-points): from 37 s (1 step) to 3.5 min (7 steps) on 16 vCPUs (Intel Xeon), summing to 14 min.", "r²SCAN+rVV10 single point with band energies, 3 runs (44 atoms): from 25 s (3×3×3 k-mesh, bands at 45 k-points) to 34 s (24 k-points, bands at 36 k-points) on 16 vCPUs (Intel Xeon), summing to 89 s.", "Together these used 4.2 vCPU-hours."]}}